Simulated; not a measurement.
{"formula": "MgGeTeO6", "space_group": "P-31c", "property": "point defect", "of": {"defect": "Sb on Te's site"}, "method": {"name": "HSE06 supercell at one k-point, with the atoms held where r²SCAN left them after a search in PBEsol, and corrected for its size", "program": "VASP 6.6.1, with our DFT code for the band gap and the permittivities, and pydefect 0.10.1 for the correction", "known_error": "Only two deep acceptors' levels were checked, which were 0.06 and 0.13 eV deeper than measured; it binds localised holes less deeply than our study in r²SCAN, by up to 2 eV in the widest gaps."}, "notes": ["Charges from +3 to −1 were calculated, in a supercell of 72 atoms whose images lie 9.9 Å apart. There, at one mean-value k-point, away from Γ, VASP relaxed 15 defect structures with PBEsol, and then, with r²SCAN, the best at each charge that the defect held. A relaxation stops, often at its first step in the second functional, once it is predicted to gain under 4 meV more in the first or 8 meV in the second, and that gain is counted. One that runs out of steps may have up to 50 meV left. The size correction (after Kumagai and Oba) uses a static permittivity of 7.8 to 10.6 by axis.", "VASP then ran HSE06 on three of the defect's structures and on the perfect cell, with the atoms held. Those are the states that were stable in r²SCAN or might become so, and the hybrid hasn't tested any other charge. The valence-band top is the perfect cell's highest level, moved by r²SCAN's step from its k-point to the true top, and the gap of 4.7 eV is HSE06's by our DFT code. These values leave out spin–orbit coupling, which hardly changes the ground state's gap.", "Only the nearest neighbours are listed, so longer bonds may be left out.", "The remaining notes are on the crystal's structure and ground state.", "The gap in r²SCAN is typically 20 to 30% too narrow, by our tests."], "caution": "Some of these results are doubtful; see the notes after them.", "values": {"host_band_gap_eV": 4.73, "stable_charges": [0, -1], "further_charges_may_be_stable": true, "transition_levels": [{"charges": "0/-1", "above_valence_band_eV": 1.13, "below_conduction_band_eV": 3.6}]}, "structure": {"cell": {"a": 4.969, "c": 9.096}, "sites": [["Mg", "2b", 0, 0, 0], ["Ge", "2c", "1/3", "2/3", 0.25], ["Te", "2d", "2/3", "1/3", 0.25], ["O", "12i", 0.0045, 0.359, 0.1354]], "relaxed_in": "r²SCAN", "starting_structure": "a calculated one from the Alexandria database"}, "ground_state": {"method": "r²SCAN", "program": "our DFT code", "energy_above_hull_meV_per_atom": 0, "magnetic_order": "none"}, "notes_on_the_results": {"notes": ["As the Fermi level rises through the gap, the defect's charge goes from 0 to −1. (0/−1) lies 1.13 eV above the valence-band top and 3.60 eV below the conduction-band bottom. No positive state was found to be stable in the gap (but no starting structure put a second hole into the first one's distortion).", "Counting from the valence-band top, the study from r²SCAN's energies, in the same gap, has (0/−1) at 1.72 eV. That study's energy at a charge of 0 isn't plain r²SCAN's, whose self-interaction tends to spread a carrier. The trapped hole's energy is taken from its orbital, as calculated in the same structure without that carrier.", "At a charge of −1, it has 6 O at 1.97 Å, where Te had 6 O at 1.93 Å. At a charge of 0, with one unpaired electron and 74% of the atoms' spin on one O, it has 6 O at 1.94 to 2.09 Å, where Te had 6 O at 1.93 Å.", "With self-interaction taken out, the study in r²SCAN traps a hole 1.72 eV from the valence-band top, at a charge of 0. Methods can differ by half an eV or more on such a carrier, even on one structure.", "At a charge of +1, r²SCAN's own state would be stable. It is left out, since this method can't put a further hole's energy on the same footing as the trapped first one's, so the defect may well turn positive.", "HSE06 often makes so wide a gap too narrow, by a few tenths of an eV or, in the widest, by over 2 eV, so levels may lie further from one edge or both than is given, and one just inside the true gap may be missed."]}, "run_times": {"this_property": ["Our DFT code, r²SCAN single point (18 atoms, 75 k-points): 8 s on 4 vCPUs (Intel Xeon Platinum 8488C).", "Our DFT code, HSE06 single point with band energies (18 atoms, 32 k-points, bands at 3 k-points): 45 s on 16 vCPUs (Intel Xeon Platinum 8488C).", "Our DFT code, r²SCAN single point with band energies (18 atoms, 144 k-points, bands at 4 k-points): 15 s on 4 vCPUs (Intel Xeon 6975P-C).", "Our DFT code, r²SCAN DFPT Γ-point phonons, permittivity and Born charges with their ground state (18 atoms, 75 k-points, further k-points of its own for the field's response): 29 s on 16 vCPUs (AMD EPYC).", "pydefect, finite-size charge corrections, 25 runs: 1 to 2 s each on 4 vCPUs, summing to 49 s.", "Its runs, timed or not, include those on the perfect crystal, and the semilocal search for the defect's structures."]}}